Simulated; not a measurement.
{"subject": "Diffusion of one Mo adatom on one layer of pseudomorphic Zn on Cu(111)", "series": ["Adatoms on one layer of pseudomorphic Zn on Cu(111), in which the adatom changes", "Mo adatoms on Cu(111), with a pseudomorphic cap beneath them, in which the cap changes"], "substrate": "The cell has Cu₄₈Zn₁₆ and one adatom, in 10.07 × 10.07 Å at 60°, and is 21.7 Å high. It was cut from the fcc crystal (a = 3.561 Å in r²SCAN+rVV10), with close-packed rows along x, and its lowest 32 atoms are held. The added element's arrangement is a chosen model, begun on the sites that continue the metal's own stacking, and wasn't compared with others, such as mixed, clustered or misfitted ones. The clean slab was relaxed in each semilocal method, also from one random shake, which found nothing lower by over 0.02 eV. No other reconstruction was tried, whatever the real face does.", "method": {"r²SCAN+rVV10": "Plane-wave PAW in the DFT code, with a cutoff of 450 eV (the middle of a smooth one), 3 × 3 k-points centred on Γ, Gaussian smearing of 0.15 eV extrapolated to zero, and a dipole correction. Spin is collinear, with a free moment. Each site and saddle is converged to 0.03 eV/Å on DFT's own forces, and each saddle's DFT curvature along its path is negative or nearly zero, unless a doubt says otherwise. Forces had an SCF tolerance of 1e-6 eV an atom, which is looser than the default. Each energy had the default, and the program's search for lower electronic states.", "PBEsol": "Converged in the same way at its own lattice constant (+0.1%), with a cutoff of 420 eV. Its points began at r²SCAN+rVV10's, and it had no search of its own for other sites or paths.", "RPBE": "Converged in the same way at its own lattice constant (+3.2%), with a cutoff of 420 eV. r²SCAN+rVV10's points didn't give its barriers, so it had a search of its own, from those paths.", "search": "The learned potential PET-MAD-S v1.6.0 and then PET-OMat-S v1.0.0, corrected to this case's 16 r²SCAN+rVV10 points, proposed the structures. From 6 unlike places it found 2 sites and traced 2 paths between sites, and 1 exchange with one surface atom, of which DFT followed the lowest if it came within about 0.6 eV of the hops. Every energy here is DFT's, but which sites a saddle joins, and the stability of each point in other directions, rest on that corrected potential. An exchange that DFT didn't follow can still end far below the adatom's lowest site.", "left_out": "The energies have no zero-point or thermal part, and no spin–orbit coupling. The cell is neutral, and the surface has no defects but those named."}, "known_errors": ["No measurement on a strained, capped, alloyed or partly covered metal was compared. Against 87 measured barriers on flat faces, mostly of metals, r²SCAN+rVV10's median error is 26% (0.08 eV), more often too high than too low, which misses our mark of 20%. Between cases that share an adatom or a substrate and differ by over 0.1 eV, it has the right order in 169 of 186 pairs, with a mean error of 47% of the mean difference. The measurements have errors too, and those of different laboratories sometimes differ severalfold. On the 67 that all three have, the median errors are 25% in r²SCAN+rVV10, 26% in PBEsol and 19% in RPBE.", "Against 26 measured adsorption energies of metal atoms, nearly all on metals, r²SCAN+rVV10's median error is 26% (0.53 eV; always guessing the measured median gives 15%), and it binds too strongly in 21. That misses our mark of 10%.", "A harder search from other starts, begun on another potential, was made for 24 random cases of this sort. It changed none of 31 barriers by over 0.03 eV, and 2 more had a value in only one of the searches. Rearranged structures are only met by chance, and it met one over 0.1 eV below the usual search's lowest in 1 of those cases. In one its lowest site was 1.6 eV (20%) higher.", "In 15 random cases on flat metals, two more layers with a finer k-mesh and more vacuum changed barriers by a mean of 0.01 eV (2% of their mean size) and at most 0.03 eV, and adsorption energies by a mean of 0.04 eV (1% or less of their mean size) and at most 0.14 eV. In 1 case the larger cell gave no barrier. In one more the two cells' lowest sites were unlike structures, 2.8 eV apart.", "In 11 random cases on flat metals, a wider cell changed barriers by a mean of 0.01 eV (3% of their mean size) and at most 0.07 eV, and adsorption energies by a mean of 0.04 eV (1% of their mean size) and at most 0.11 eV. In one more the two cells' lowest sites were unlike structures, 1.1 eV apart."], "meanings": "An adsorption energy is from the clean slab and the free atom, and is negative where the atom binds. A barrier for hopping is the highest saddle on the lowest route that was found from the adatom's lowest site to a copy of it, less that site's energy. A structure counts as rearranged, and not as a site, if an atom of the slab has left its place, or if the adatom lies over 2 Å below where it would touch the slab from above (by covalent radii).", "energies_eV": {"barrier for hopping, in the easiest direction": {"r²SCAN+rVV10": 0.079, "PBEsol": 0.438, "RPBE": 0.474}, "adsorption energy": {"r²SCAN+rVV10": -2.153, "PBEsol": -3.0, "RPBE": -2.299}}, "agreement_between_methods": ["The barrier for hopping spans 0.395 eV among these 3 methods, or 120% of their mean size.", "The adsorption energy spans 0.847 eV among these 3 methods, or 34% of their mean size.", "They agree on the sign of each energy that more than one of them gives."], "rates_per_second": {"about": "At 25, 100, 250 and 400 °C, for crossing one copy of that saddle from the site that its barrier counts from, by transition-state theory with no tunnelling or recrossing. Every method takes r²SCAN+rVV10's prefactors, which treat the adatom alone, on a held slab, as a quantum harmonic oscillator. The prefactors haven't been checked against measurements, and an error of 0.1 eV in a barrier changes a rate 49-fold at 25 °C and 5.6-fold at 400 °C.", "hopping, in the easiest direction": {"prefactor": "2.1e12, 2.1e12, 2.1e12, 2.1e12 (from vibrations of 1.7, 1.7 and 4.7 THz at the site, and 1.6 and 4.1 THz across the saddle)", "note": "The barrier is under 3 kT from 100 °C in r²SCAN+rVV10. The motion is then no longer by separate hops, and the rate is only a scale.", "r²SCAN+rVV10": "9.8e10, 1.8e11, 3.7e11, 5.4e11", "PBEsol": "8.4e4, 2.6e6, 1.3e8, 1.1e9", "RPBE": "2.1e4, 8.4e5, 5.7e7, 6.0e8", "fastest_over_slowest": "4.8e6, 2.2e5, 6.4e3, 9.1e2"}}, "routes_in_r²SCAN+rVV10": {"barrier for hopping, in the easiest direction": "Routes of this height span the whole plane. On the corrected potential one of them has 1 move, of 2.5 Å, and advances by (1.3, 2.2) Å."}, "sites_and_saddles_in_r²SCAN+rVV10": {"lowest site": {"place": "the site atop an atom", "nearest_neighbours_A": "1 Zn at 2.44", "height_over_the_clean_slab's_outermost_atom_A": 1.85, "most_displaced_atom_of_the_slab": "Zn, by 0.58 Å", "adatom's_Bader_charge_e": 0.31, "adatom's_Hirshfeld_moment_muB": 3.63, "cell's_moment_muB": 2.64, "change_in_the_work_function_eV": -0.71, "atoms_around_the_adatom_A": "Mo 0.00 0.00 0.00; Zn 0.01 0.01 -2.43; Zn 1.25 -2.15 -1.56; Zn -1.24 -2.15 -1.58; Zn 1.25 2.17 -1.55; Zn 2.50 0.01 -1.56; Zn -2.49 0.01 -1.58; Zn -1.24 2.17 -1.57"}, "saddle of the hop": {"energy_over_the_lowest_site_eV": 0.079, "place": "0.2 Å from a bridge", "nearest_neighbours_A": "1 Zn at 2.61, 1 Zn at 2.62, 1 Zn at 2.79, 1 Zn at 2.92", "height_over_the_clean_slab's_outermost_atom_A": 2.01, "most_displaced_atom_of_the_slab": "Zn, by 0.28 Å", "adatom's_Bader_charge_e": 0.32, "adatom's_Hirshfeld_moment_muB": 4.12, "cell's_moment_muB": 2.98, "change_in_the_work_function_eV": -0.87, "adatom's_rough_share_of_the_motion_along_the_path": 0.75, "atoms_around_the_adatom_A": "Mo 0.00 0.00 0.00; Zn 1.29 -0.22 -2.26; Zn -1.34 -0.22 -2.24; Zn -0.03 1.98 -1.97; Zn -0.03 -2.35 -1.72; Zn 2.50 1.98 -1.96; Zn -2.56 1.98 -1.97; Zn 2.50 -2.40 -1.99; Zn -2.56 -2.40 -1.99"}}, "in_the_other_searches": {"RPBE": {"lowest site": {"nearest_neighbours_A": "1 Zn at 2.43, 2 Zn at 2.79, 4 Zn at 2.80", "size_of_the_adatom's_moment_muB": 2.06}, "saddle of the easiest hop": {"nearest_neighbours_A": "1 Zn at 2.61, 2 Zn at 2.62, 1 Zn at 3.06, 1 Zn at 3.12", "size_of_the_adatom's_moment_muB": 3.25}}}, "clean_surface": {"work_function_eV": {"r²SCAN+rVV10": 4.69, "PBEsol": 4.63, "RPBE": 4.29}, "top_layer's_d_band_centre_from_the_Fermi_level_eV": {"r²SCAN+rVV10": {"Zn": -7.65}}}, "free_atom": {"moment_muB": {"r²SCAN+rVV10": 6.0, "PBEsol": 6.0, "RPBE": 6.0}}, "notes_on_the_results": {"doubts": ["The methods give the adatom unlike spins at its lowest site, with 3.6 μB in r²SCAN+rVV10, 1.2 μB in PBEsol and 2.1 μB in RPBE."]}, "run_times": ["r²SCAN+rVV10 relaxation of a bulk metal in the DFT code (1 atoms): 8 s on 8 vCPUs (AMD EPYC).", "r²SCAN+rVV10 relaxation of a clean slab (64 atoms): 287 s on 16 vCPUs (AMD EPYC).", "search for sites and paths on the learned potential PET-MAD-S v1.6.0 (65 atoms): 89 s on 8 vCPUs (Intel Xeon).", "r²SCAN+rVV10 single points that steer the search in the DFT code, 7 runs (65 atoms): 67 to 259 s each on 16 vCPUs (AMD EPYC, Intel Xeon).", "search for sites and paths on the learned potential PET-OMat-S v1.0.0, corrected to the DFT points so far, 5 runs (65 atoms): 71 to 166 s each on 8 vCPUs (AMD EPYC, Intel Xeon).", "r²SCAN+rVV10 points that settle a minimum, and its search for lower states, in the DFT code (65 atoms): 405 s on 16 vCPUs (Intel Xeon).", "r²SCAN+rVV10 points that settle a saddle, and its search for lower states, in the DFT code (65 atoms): 593 s on 16 vCPUs (Intel Xeon).", "r²SCAN+rVV10 single point of a clean slab, with the search for lower states, in the DFT code (64 atoms): 370 s on 16 vCPUs (AMD EPYC).", "r²SCAN+rVV10 states of a free atom in the DFT code (1 atoms): 25 s on 8 vCPUs (AMD EPYC).", "r²SCAN+rVV10 single points for the adatom's vibrations in the DFT code, 2 runs (65 atoms): 375 to 447 s each on 16 vCPUs (AMD EPYC, Intel Xeon).", "PBEsol relaxation of a bulk metal in the DFT code (1 atoms): 7 s on 8 vCPUs (AMD EPYC).", "PBEsol relaxation of a clean slab, 2 runs (64 atoms): 15 to 143 s each on 16 vCPUs (AMD EPYC).", "PBEsol single point of a clean slab, with the search for lower states, in the DFT code (64 atoms): 170 s on 16 vCPUs (AMD EPYC).", "PBEsol states of a free atom in the DFT code (1 atoms): 10 s on 8 vCPUs (AMD EPYC).", "PBEsol points that settle a minimum, and its search for lower states, in the DFT code (65 atoms): 404 s on 16 vCPUs (Intel Xeon).", "PBEsol points that settle a saddle, and its search for lower states, in the DFT code (65 atoms): 479 s on 16 vCPUs (Intel Xeon).", "RPBE relaxation of a bulk metal in the DFT code (1 atoms): 6 s on 8 vCPUs (AMD EPYC).", "RPBE relaxation of a clean slab, 2 runs (64 atoms): 15 to 155 s each on 16 vCPUs (AMD EPYC).", "RPBE single point of a clean slab, with the search for lower states, in the DFT code (64 atoms): 149 s on 16 vCPUs (AMD EPYC).", "RPBE states of a free atom in the DFT code (1 atoms): 9 s on 8 vCPUs (AMD EPYC).", "RPBE points that settle a minimum, and its search for lower states, in the DFT code, 2 runs (65 atoms): 409 to 877 s each on 16 vCPUs (AMD EPYC, Intel Xeon).", "RPBE points that settle a saddle, and its search for lower states, in the DFT code (65 atoms): 560 s on 16 vCPUs (Intel Xeon).", "RPBE single points that steer the search in the DFT code, 2 runs (65 atoms): 106 to 219 s each on 16 vCPUs (AMD EPYC)."]}